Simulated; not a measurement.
{"formula": "MgCdS2", "space_group": "P3m1", "property": "dielectric response", "method": {"name": "r²SCAN perturbation theory, at 0 K", "program": "dft", "known_error": "In our tests against measurements, in r²SCAN, electronic permittivities of main-group and closed-shell compounds were typically 4% too high (65 crystals), and static ones under 20 were 4% off (85, mostly measured at room temperature)."}, "notes": ["The indices and the reflectance, at normal incidence, hold well below the gap and above the vibrations, and the polarisability is by Clausius and Mossotti's relation. A single permittivity is a mean over directions, and the single index and the reflectance follow from the mean electronic permittivity. The principal indices are listed lowest first, and the birefringence is their spread.", "Tensors have x along a and y in the plane of a and b, and a Born tensor is that of the atom at its site's listed position, with a row for each direction of the field. An element's sites are numbered in the structure's order.", "The listed frequencies are harmonic, at Γ and transverse, with each degenerate set given once. Stability away from Γ wasn't calculated.", "The static permittivity is for a cell that keeps its shape, so it leaves out any part from a piezoelectric strain.", "The remaining notes are on the crystal's structure and ground state.", "The gap in r²SCAN is typically 20 to 30% too narrow, by our tests."], "values": {"static_permittivity": 7.47, "electronic_permittivity": 4.5, "ionic_permittivity": 2.97, "refractive_index": 2.12, "principal_refractive_indices": [2.118, 2.118, 2.126], "birefringence": 0.008, "reflectance_below_the_gap": 0.129, "electronic_polarisability_Å3_per_formula_unit": 12.4, "static_permittivity_tensor": [[7.34, 0, 0], [0, 7.34, 0], [0, 0, 7.71]], "electronic_permittivity_tensor": [[4.49, 0, 0], [0, 4.49, 0], [0, 0, 4.52]], "born_charges_e": [{"site": "Mg", "mean": 1.96, "tensor": [[1.87, 0, 0], [0, 1.87, 0], [0, 0, 2.13]]}, {"site": "Cd", "mean": 2.08, "tensor": [[2.12, 0, 0], [0, 2.12, 0], [0, 0, 2.01]]}, {"site": "S1", "mean": -2.1, "tensor": [[-2.11, 0, 0], [0, -2.11, 0], [0, 0, -2.07]]}, {"site": "S2", "mean": -1.94, "tensor": [[-1.88, 0, 0], [0, -1.88, 0], [0, 0, -2.07]]}], "infrared_active_frequencies_cm-1": [65, 188, 245, 281, 325, 329], "permittivity_that_each_adds": [0.08, 0.28, 1.01, 0.38, 0.82, 0.4], "other_optical_frequencies_cm-1": [], "highest_polar_longitudinal_frequency_cm-1": 389}, "structure": {"cell": {"a": 4.093, "c": 6.627}, "sites": [["Mg", "1a", 0, 0, 0], ["Cd", "1b", "1/3", "2/3", 0.4938], ["S", "1a", 0, 0, 0.6296], ["S", "1b", "1/3", "2/3", 0.1094]], "relaxed_in": "r²SCAN", "starting_structure": "a calculated one from the Open Quantum Materials Database"}, "ground_state": {"method": "r²SCAN", "program": "dft", "energy_above_hull_meV_per_atom": 16, "magnetic_order": "none"}, "notes_on_the_results": {"notes": ["Of the 2.97 that the ions add to the mean permittivity, 1.01 comes from the vibration at 245 cm⁻¹ (kinetic energy 81% S and 19% Cd), 0.82 from that at 325 cm⁻¹ (56% Mg and 44% S) and 0.40 from that at 329 cm⁻¹ (52% Mg and 48% S). The lowest vibration that adds 0.1 or more is at 188 cm⁻¹ (42% Cd, 39% S and 19% Mg), and adds 0.28. The polar vibrations' mean frequency, weighted by what each adds and taken over inverse squares, is 266 cm⁻¹. That leaves out those under 188 cm⁻¹, which together add only 0.08.", "The lowest optical vibration's kinetic energy is 43% S, 32% Mg and 25% Cd, and the highest one's 52% Mg and 48% S."]}, "run_times": {"this_property": ["r²SCAN DFPT Γ-point phonons, permittivity and Born charges with their ground state (4 atoms, 196 k-points, further k-points of its own for the field's response): 1.9 min on 4 vCPUs (Intel Xeon)."]}}